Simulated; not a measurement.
{"formula": "TiCo2Zn", "space_group": "P4/mmm", "property": "orbital make-up of the electronic states", "method": {"name": "r²SCAN, with Löwdin's projections of the states", "program": "our DFT code", "known_error": "In our tests on 61 crystals, our DFT code and VASP agreed within 0.05 eV on a centre and 1 point on a share nine times in ten, but another choice of orbitals often changes a share by 10 to 60% of itself, and typically moves a centre by 0.1 eV, or by 0.3 for an early metal's d and 0.7 for a metal's p."}, "notes": ["Our DFT code projects the states on free atoms' orbitals, made orthogonal by Löwdin's method, and our own script averages over energy, so counts and shares are approximate.", "A shell's centre is the mean energy of the middle 80% of its filled states, over all its element's atoms, and its marks are the means around their 10% and 90% points. Its count includes its share of the bonds, so a formally empty shell has one too.", "In our tests against measurement (in arXiv:1505.05245 and arXiv:2007.11150), r²SCAN put the d states of Zn and Cd 1.6 to 3.2 eV too high.", "Energies are from the Fermi level, and states are counted down to −12 eV, or −17 for Ti 3d and Zn 3d. A shell may have gaps between its marks, so its centre is a mean and needn't be a level. Weight in a distant band can pull a mark far out, and the centre too.", "Densities of states are of both spins, and are converged to about 5%, except beside narrow peaks and in dips. Those at the Fermi level are averaged over about 0.1 eV, so beside a steep edge they take in its tail.", "The rest of the states lies in shells that aren't named, such as most elements' outer s, or in no orbital, as between the atoms. Most metals' empty p shells aren't projected on, so their neighbours' counts and shares take in part of that weight.", "The remaining notes are on the crystal's structure and ground state.", "r²SCAN puts the magnetic metals Cr, Fe and Co too low in energy beside many of their compounds, so one that has been made can seem unstable, most of all where that element is among its competing phases.", "r²SCAN can give a metal moments that are too large, or that the real one lacks, and can choose the wrong order."], "values": {"filled_shells": {"Ti 3d": {"electrons_per_atom": 3.0, "centre_eV": -2.29, "lower_mark_eV": -4.1, "upper_mark_eV": -0.9}, "Co 3d": {"electrons_per_atom": 7.9, "centre_eV": -2.14, "lower_mark_eV": -3.7, "upper_mark_eV": -0.9}, "Zn 3d": {"electrons_per_atom": 9.9, "centre_eV": -7.34, "lower_mark_eV": -7.6, "upper_mark_eV": -6.8}}, "states_at_the_fermi_level_per_eV_per_atom": 0.27, "mean_states_per_eV_per_atom_in_ranges_from_the_fermi_level": {"−1.5 to 0 eV": 1.0, "−0.3 to 0 eV": 0.28, "0 to 0.3 eV": 0.26, "0 to 1.5 eV": 0.73}, "shares_at_the_fermi_level_percent": {"Co 3d": 45, "Ti 3d": 19, "Zn 3d": 1, "the rest": 35}, "states_at_the_fermi_level_per_eV_per_atom_of_its_element": {"Ti 3d": 0.21, "Co 3d": 0.25, "Zn 3d": 0.014}}, "structure": {"cell": {"a": 2.975, "c": 5.607}, "sites": [["Ti", "1a", 0, 0, 0], ["Co", "2h", 0.5, 0.5, 0.2505], ["Zn", "1b", 0, 0, 0.5]], "relaxed_in": "r²SCAN", "starting_structure": "a calculated one from the Open Quantum Materials Database"}, "ground_state": {"method": "r²SCAN", "program": "our DFT code", "energy_above_hull_meV_per_atom": 13, "magnetic_order": "antiferromagnetic"}, "notes_on_the_results": {"notes": ["Within 1.5 eV of the Fermi level the density of states, per eV and atom and averaged over about 0.1 eV, is highest (2.58) at −1.00 eV. It stays above half of that from −2.78 to −0.83 eV, which reaches beyond those 1.5 eV. Within 1.5 eV of the Fermi level it is lowest (0.26) at +0.20 eV.", "The remaining notes are on the crystal's structure and ground state.", "The crystal lies 13 meV per atom above another structure of this formula, one from the Materials Project in space group Fm-3m."]}, "run_times": {"this_property": ["Our DFT code, r²SCAN single point with density of states (4 atoms, 1,008 k-points, 5,808-point k-mesh for the density of states, spin-polarised): 2.9 min on 4 vCPUs (Intel Xeon)."]}}